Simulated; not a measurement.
{"property": "binding energies and charge levels of a defect pair", "host": "cubic BN", "formula": "BN", "space_group": "F-43m", "defect": "a vacancy of B next to an interstitial H", "symbol": "v_B–H_i", "method": "The defects' values and the gaps are calculated by DFT, and not measured. The main ones are the hybrid HSE06's, with PBE0's and r²SCAN's beside them where those were obtained. The program is the DFT code, a plane-wave PAW code, at 420 eV, with one mean-value k-point in each supercell. In every functional the cell is held at r²SCAN's lattice, and the host's sites and the distances between them are r²SCAN's. At each charge r²SCAN relaxed many starts in the small cell (sites, bonds made or broken, spins and random moves), and the best of those in the main cell. HSE06 then relaxed the best few at the charges that might be stable, with further starts where a carrier might settle on one atom. PBE0, whose gap is wider, relaxed HSE06's lowest states again. Charged cells have Kumagai and Oba's correction (Phys. Rev. B 89, 195205), by our own code, with the static permittivity. Band edges are the perfect crystal's in the same functional, a hybrid's from a coarse mesh plus r²SCAN's change to a fine one, and they aren't shifted to the measured gap. As a check of the size, r²SCAN's lowest structures were relaxed again in the large cell. There is no spin–orbit coupling, dispersion term or vibrational energy. Each run's spin is collinear and fixed. Open shells with no net spin were tried only on dangling bonds in a covalent crystal, or where some moments had turned over by themselves. Holes on separate anions were mostly tried only with parallel spins, so their net spin is undecided.", "known_error": "Against 60 measured levels of pairs, most of them in Si and none a deep one in an oxide, this method's HSE06 missed by 0.09 eV on average and by at most 0.42, so close levels or spins may be in the wrong order, and 14 of the 60 came out metastable or at or beyond a band's edge. Against 18 measured binding energies HSE06 missed by 0.21 eV on average and by at most 0.74, nearly always binding too strongly. Other functionals' values weren't checked against measurements. Levels in wide-gap oxides and nitrides are probably less sure, since they move with the share of exact exchange. The large cell moved about 95% of r²SCAN's levels and bindings by 0.09 eV or less, though it tends to move a layered host's further. Searching 61 defects again, with three times the random moves, found a lower state in HSE06 for 5 of them, by 0.2 to 0.5 eV, and at 7 of 183 stable charges.", "definitions": "The two parts are nearest neighbours of their kinds of site, and an interstitial lies beside its partner or on an atom beside it. A binding energy is the separate parts' energy less the pair's, so it's positive where they attract. At a fixed charge the parts share it in the cheapest way that their counted states allow, which may leave a hole (h⁺) or an electron (e⁻) to the crystal. At a given Fermi level each has its own stable charge, and electrons come and go at that level. A neutral defect is the lowest of its neutral state and its charged ones with their carriers given to the crystal, at the band's edge or self-trapped. Each charge has the lowest sites, shape and spin that were found for it, so a level may join states on unlike sites. Levels are thermodynamic. Stable charges, structures and unlabelled values are HSE06's. A level at or just beyond an edge is of a localised state, and may lie inside the real gap, above all where HSE06's is too narrow. Another functional's values are for the same charges, from its own valence band, and may lie outside its own gap. They're left out where no such state was obtained in it, or its lowest isn't counted. A state isn't counted if a carrier has over 30% of its weight spread on the far half of the atoms, so shallow, hydrogen-like levels are missing, and such a donor or acceptor shows as charged across the gap. Nor is one in which the host breaks down at an extreme charge, by joining its anions with more holes than the parts bring or by further atoms leaving their sites, though most that have a milder charge's shape do count, as do most pairs with v_O at +2. Such states weren't searched in full. A state's energy is its cell's less the perfect cell's, with its electrons exchanged at the valence band's top and no reservoir for its atoms. Its nearest atoms are in Å from its middle. An atom's moment is the spin in its share of the cell, which can be a neighbour's dangling bond's. A small v is a vacancy.", "notes_with_values_in_HSE06_unless_they_name_another_method": ["Some of these results are doubtful; see the notes after them."], "band_gap_eV": {"HSE06": 5.79, "PBE0": 6.56, "r2SCAN": 5.0}, "binding_energies": {"at_fixed_charge": [{"reaction": "v_B(0) + H_i(+1) → v_B–H_i(+1)", "binding_eV": {"HSE06": 3.61, "PBE0": 3.62, "r2SCAN": 3.61, "r2SCAN_in_the_large_cell": 3.6}}, {"reaction": "v_B(-1) + H_i(+1) → v_B–H_i(0)", "binding_eV": {"HSE06": 5.5, "PBE0": 5.5, "r2SCAN": 5.42, "r2SCAN_in_the_large_cell": 5.4}}, {"reaction": "v_B(-2) + H_i(+1) → v_B–H_i(-1)", "binding_eV": {"HSE06": 6.45, "PBE0": 6.46, "r2SCAN": 6.35, "r2SCAN_in_the_large_cell": 6.34}}, {"reaction": "v_B(-3) + H_i(+1) → v_B–H_i(-2)", "binding_eV": {"HSE06": 7.4, "PBE0": 7.41, "r2SCAN": 7.26, "r2SCAN_in_the_large_cell": 7.26}}], "by_fermi_level_in_HSE06": [{"fermi_level": "the valence band's top", "reaction": "v_B(+1) + H_i(+1) + e⁻ → v_B–H_i(+1)", "binding_eV": {"HSE06": 3.35}}, {"fermi_level": "mid-gap", "reaction": "v_B(-2) + H_i(+1) + e⁻ → v_B–H_i(-2)", "binding_eV": {"HSE06": 6.79}}, {"fermi_level": "the conduction band's bottom", "reaction": "v_B(-3) + H_i(-1) → v_B–H_i(-2) + 2 e⁻", "binding_eV": {"HSE06": 3.7}}], "between_neutral_defects_in_HSE06": {"binding_eV": {"HSE06": 7.18}, "with_their_carriers_in_the_crystal": []}}, "stable_charges_in_HSE06": [1, 0, -1, -2], "charge_transition_levels": [{"transition": "(+1/0)", "above_valence_band_eV": {"HSE06": 0.35, "PBE0": 0.73, "r2SCAN": -0.15, "r2SCAN_in_the_large_cell": -0.12}, "below_conduction_band_in_HSE06_eV": 5.44}, {"transition": "(0/-1)", "above_valence_band_eV": {"HSE06": 1.91, "PBE0": 2.28, "r2SCAN": 1.42, "r2SCAN_in_the_large_cell": 1.4}, "below_conduction_band_in_HSE06_eV": 3.88}, {"transition": "(-1/-2)", "above_valence_band_eV": {"HSE06": 2.56, "PBE0": 2.92, "r2SCAN": 2.1, "r2SCAN_in_the_large_cell": 2.1}, "below_conduction_band_in_HSE06_eV": 3.24}], "parts_alone": {"v_B": {"stable_charges_in_HSE06": [1, 0, -1, -2, -3], "charge_transition_levels": [{"transition": "(+1/0)", "above_valence_band_eV": {"HSE06": 0.26, "PBE0": 0.63, "r2SCAN": -0.21, "r2SCAN_in_the_large_cell": -0.21}, "below_conduction_band_in_HSE06_eV": 5.54}, {"transition": "(0/-1)", "above_valence_band_eV": {"HSE06": 2.24, "PBE0": 2.62, "r2SCAN": 1.66, "r2SCAN_in_the_large_cell": 1.68}, "below_conduction_band_in_HSE06_eV": 3.55}, {"transition": "(-1/-2)", "above_valence_band_eV": {"HSE06": 2.86, "PBE0": 3.23, "r2SCAN": 2.35, "r2SCAN_in_the_large_cell": 2.34}, "below_conduction_band_in_HSE06_eV": 2.93}, {"transition": "(-2/-3)", "above_valence_band_eV": {"HSE06": 3.51, "PBE0": 3.88, "r2SCAN": 3.01, "r2SCAN_in_the_large_cell": 3.02}, "below_conduction_band_in_HSE06_eV": 2.29}]}, "H_i": {"stable_charges_in_HSE06": [1, 0, -1], "charge_transition_levels": [{"transition": "(+1/0)", "above_valence_band_eV": {"HSE06": 3.92, "PBE0": 4.31, "r2SCAN": 3.25, "r2SCAN_in_the_large_cell": 3.24}, "below_conduction_band_in_HSE06_eV": 1.87}, {"transition": "(0/-1)", "above_valence_band_eV": {"HSE06": 3.96, "PBE0": 4.35, "r2SCAN": 3.43, "r2SCAN_in_the_large_cell": 3.45}, "below_conduction_band_in_HSE06_eV": 1.83}]}}, "states": [{"method": "HSE06", "charge": 2, "stable_for_fermi_levels_eV": null, "net_spin_μB": 0, "structure": "One H lies between the sites, with 1 N at 1.01 Å. A 4-fold site of B is empty, 0.66 Å from the H.", "energy_eV": {"HSE06": 147.591}, "of_which_Kumagai_Oba_correction_eV": 0.658}, {"method": "HSE06", "charge": 1, "stable_for_fermi_levels_eV": [0.0, 0.35], "net_spin_μB": 1, "structure": "One H lies between the sites, with 1 N at 1.02 Å. A 4-fold site of B is empty, 0.64 Å from the H. Its largest moments, in μB, are 0.69 on N, 0.67 on N and -0.64 on N. With opposed moments it may be a broken-symmetry stand-in, in which case the true spin state and the gaps to other spins may differ.", "energy_eV": {"HSE06": 146.378}, "of_which_Kumagai_Oba_correction_eV": 0.171, "nearest_atoms": ["H 0.18 -0.19 -0.19", "N 0.77 -0.77 -0.77", "N 0.82 1.20 1.20", "N -1.20 1.21 -0.83", "N -1.20 -0.83 1.21", "B -0.18 -1.64 -1.64", "B 1.64 0.19 -1.64", "B 1.64 -1.64 0.19"], "next_state_found": {"method": "HSE06", "higher_by_eV": {"HSE06": 0.11}, "net_spin_μB": 3, "structure": "One H lies between the sites, with 1 N at 1.02 Å. A 4-fold site of B is empty, 0.62 Å from the H. Its largest moments, in μB, are 0.70 on N, 0.69 on N and 0.69 on N."}}, {"method": "HSE06", "charge": 0, "stable_for_fermi_levels_eV": [0.35, 1.91], "net_spin_μB": 2, "structure": "One H lies between the sites, with 1 N at 1.02 Å. A 4-fold site of B is empty, 0.66 Å from the H. Its largest moments, in μB, are 0.51 on N, 0.51 on N and 0.51 on N.", "energy_eV": {"HSE06": 146.728}, "of_which_Kumagai_Oba_correction_eV": 0, "nearest_atoms": ["H -0.19 -0.19 0.19", "N -0.78 -0.78 0.78", "N 1.18 1.18 0.78", "N -0.78 1.18 -1.18", "N 1.18 -0.78 -1.18", "B -1.63 0.18 1.63", "B 0.18 -1.63 1.63", "B -1.63 -1.64 -0.18"], "next_state_found": {"method": "HSE06", "higher_by_eV": {"HSE06": 0.04}, "net_spin_μB": 2, "structure": "One H lies between the sites, with 1 N at 1.02 Å. A 4-fold site of B is empty, 0.66 Å from the H. Its largest moments, in μB, are 0.53 on N, 0.51 on N and 0.51 on N."}}, {"method": "HSE06", "charge": -1, "stable_for_fermi_levels_eV": [1.91, 2.56], "net_spin_μB": 1, "structure": "One H lies between the sites, with 1 N at 1.04 Å. A 4-fold site of B is empty, 0.63 Å from the H. Its largest moments, in μB, are 0.63 on N.", "energy_eV": {"HSE06": 148.642}, "of_which_Kumagai_Oba_correction_eV": 0.326, "nearest_atoms": ["H 0.19 0.15 0.20", "N 0.77 0.81 0.76", "N -1.17 -1.10 0.77", "N 0.77 -1.10 -1.18", "N -1.20 0.85 -1.21", "B 1.63 -0.14 1.62", "B -0.19 1.66 1.62", "B 1.62 1.66 -0.20"]}, {"method": "HSE06", "charge": -2, "stable_for_fermi_levels_eV": [2.56, 5.79], "net_spin_μB": 0, "structure": "One H lies between the sites, with 1 N at 1.05 Å. A 4-fold site of B is empty, 0.60 Å from the H.", "energy_eV": {"HSE06": 151.198}, "of_which_Kumagai_Oba_correction_eV": 1.15, "nearest_atoms": ["H 0.17 0.17 0.17", "N 0.78 0.78 0.78", "N -1.15 0.81 -1.15", "N 0.81 -1.15 -1.15", "N -1.15 -1.15 0.81", "B 1.63 1.63 -0.17", "B -0.17 1.63 1.63", "B 1.63 -0.17 1.63"]}], "search": {"charges_tried": [-4, -3, -2, -1, 0, 1, 2, 3, 4], "r2SCAN_relaxations_in_the_small_cell": 436, "r2SCAN_relaxations_in_the_main_cell": 32, "HSE06_relaxations": 17}, "host_crystal": {"lattice": "relaxed in r²SCAN", "primitive_cell_Å": ["1.8048 -1.8048 0.0000", "-1.8048 0.0000 -1.8048", "1.8048 1.8048 0.0000"], "atoms_Å": ["B 0.0000 0.0000 0.0000", "N 0.9024 -0.9024 -0.9024"], "static_permittivity_in_r2SCAN_xx_yy_zz": [6.9, 6.9, 6.9], "supercells": {"small": {"atoms": 96, "nearest_image_Å": 8.8}, "main": {"atoms": 216, "nearest_image_Å": 10.8, "matrix": [[-3, 0, 3], [-3, 0, -3], [-3, -6, -3]], "k_point": [0.23, -0.23, -0.25]}, "large": {"atoms": 512, "nearest_image_Å": 14.4}}}, "notes_on_the_results": {"notes_with_values_in_HSE06_unless_they_name_another_method": ["v_B(+1) has another spin within 0.1 eV, so its spin is undecided.", "v_B(-3) has a charge correction of 2.6 eV, so its energy is less sure."]}, "run_times": ["search of many r²SCAN relaxations, four at a time, in the small cell, 14 runs (95 to 97 atoms): 237 to 844 s each on 16 vCPUs (AMD EPYC).", "r²SCAN relaxation, in the main cell, 33 runs: 24 to 197 s each on 8 vCPUs (AMD EPYC, Intel Xeon).", "HSE06 band edges, in the primitive cell (2 atoms): 5 s on 32 vCPUs (AMD EPYC).", "r²SCAN band edges, in the primitive cell, 2 runs (2 atoms): 6 to 28 s each on 32 vCPUs (AMD EPYC).", "HSE06 relaxation, in the main cell, 18 runs: 4 to 12 s each on one H100.", "r²SCAN relaxation, in the large cell, 5 runs: 4 to 13 s each on one H100.", "PBE0 relaxation, in the main cell, 5 runs: 4 to 9 s each on one H100.", "PBE0 band edges, in the primitive cell (2 atoms): 5 s on 32 vCPUs (AMD EPYC)."]}